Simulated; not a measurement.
{"guest": "Zn", "face": "Mo(321)", "about": "Zn in place of Mo, from the face inwards. That bears on whether it gathers at the face of a growing film of Mo, or is buried in it. The face was cut from the crystal with a = 3.15 Å. It has narrow (110) terraces, between close-packed steps.", "method": "Plane-wave PAW DFT in VASP 6.6.1, with its usual datasets at 450 eV. rev-vdW-DF2 made the structures, from the proposals of the learned potential PET-MAD. RPBE, BEEF-vdW and r²SCAN+rVV10 are single points on those, with all lengths scaled to each one's own lattice. The face is an ideal one, in a small cell with no other defect, and energies are electronic unless they say otherwise. The slab is Mo39, 9.9 Å thick with its lowest 12 atoms held, in a cell of 0.56 nm² by 23.6 Å. Its k-mesh is 3×3 for structures and 4×5 shifted for energies, which are extrapolated from a Gaussian smearing of 0.2 eV, and have a dipole correction. The slab's runs have no spin, and each state was tested for a magnet from one start in rev-vdW-DF2. Against rev-vdW-DF2's, lengths are +0.9% in RPBE, +0.6% in BEEF-vdW, +0.0% in r²SCAN+rVV10. The guest is counted from solid Zn, and the atom that it replaces from solid Mo.", "search": "One Mo atom was replaced in each of 4 of its planes. At each site, PET-MAD relaxed 32 starts up to 1.5 Å off the site, and DFT the lowest one or two that stayed within 2.4 Å of it and left the other atoms on theirs. Any structure in which whole planes of the film had slid was set aside, even if lower, since these values are for the unfaulted film. The guest may be lower between the atoms, on top of the face, or where a neighbour has filled the site, none of which is sought here, and nor is any barrier.", "known_errors": ["Our check against measurements, mostly quoted ones, had only lone atoms in pure metals, with no halogen and only two on a lattice site. It added the interstitials' zero-point energies. For the deepest H's energy against the enthalpy of solution in the bulk, in 14 cases (H), rev-vdW-DF2 was off by a mean 0.11 eV (24% of their mean size), and by 21% in the changes between them, which met our mark. The first figure is 42% in RPBE, 52% in BEEF-vdW and 23% in r²SCAN+rVV10. For the face's state against the deepest, beside the enthalpy of segregation, in 15 cases (C, S, Si and H), rev-vdW-DF2 was off by a mean 0.29 eV (23% of their mean size), and by 56% in the changes between them, which missed our mark. The first figure is 25% in RPBE, 25% in BEEF-vdW and 30% in r²SCAN+rVV10. Those on a lattice site were off by 0.70 eV (50%) and 0.75 eV (79%), against measurements that we had marked beforehand as weak.", "In random samples, the differences between a case's states and tops moved by a mean 0.01 eV (1% of their mean size) and at most 0.10 eV, in 174 cases, with two more k-points each way in rev-vdW-DF2. Lone atoms' formation energies then moved by a mean 0.01 eV (1% of their mean size) and at most 0.14 eV, in 171 cases. The Bader charges' grid wasn't tested.", "Our DFT code, a second code with its own datasets, differed on the energies between states and tops by a mean 0.02 eV (1% of their mean size) and at most 0.14 eV, in 122 cases, and in r²SCAN+rVV10 by a mean 0.02 eV (1% of their mean size) and at most 0.15 eV, in 122 cases. It didn't repeat the formation energies.", "On lattice sites, a larger slab moved those differences in rev-vdW-DF2 by a mean 0.11 eV (13% of their mean size) and at most 0.53 eV, in 18 cases, and the formation energies by a mean 0.09 eV (5% of their mean size) and at most 0.59 eV, in 20 cases.", "Between the atoms, a larger slab moved those differences in rev-vdW-DF2 by a mean 0.08 eV (4% of their mean size) and at most 0.37 eV, in 9 cases, and the formation energies by a mean 0.05 eV (4% of their mean size) and at most 0.20 eV, in 9 cases.", "With three times the starts, on the same potential, 1 of 119 states and 1 of 15 tops were new or over 0.05 eV lower."], "sites": [{"site_under_the_outermost_atoms_Å": 0.0, "the_guest_lies": "in the site", "formation_energy_eV": {"rev-vdW-DF2": -0.89, "RPBE": -0.82, "BEEF-vdW": -0.91, "r²SCAN+rVV10": -0.89, "range": "0.09 eV, 10% of their mean size", "signs": "agree"}, "energy_over_that_at_4.0_Å_eV": {"rev-vdW-DF2": -1.44, "RPBE": -1.39, "BEEF-vdW": -1.46, "r²SCAN+rVV10": -1.43, "range": "0.07 eV, 5% of their mean size", "signs": "agree"}, "in_rev-vdW-DF2": {"move_off_the_site_Å": 0.15, "height_over_the_clean_face's_outermost_atoms_Å": 0.14, "nearest_neighbours_Å": {"Mo": [2.7, 2.75, 2.78, 2.79, 2.8, 3.06, 3.1, 3.1]}, "bader_charge_e": -0.21, "largest_move_of_a_film_atom_Å": 0.09, "it_and_its_neighbours_Å": "Zn 0.00 0.00 0.14; Mo -0.86 -0.49 -2.37; Mo 0.98 2.00 -1.48; Mo 0.94 -2.46 -0.76; Mo -2.79 0.00 -0.01; Mo 2.80 -0.04 -0.02; Mo -1.77 1.91 -1.46; Mo 1.85 -0.46 -2.31; Mo -1.80 -2.37 -0.75"}}, {"site_under_the_outermost_atoms_Å": 0.7, "the_guest_lies": "in the site", "formation_energy_eV": {"rev-vdW-DF2": -0.48, "RPBE": -0.43, "BEEF-vdW": -0.49, "r²SCAN+rVV10": -0.45, "range": "0.06 eV, 13% of their mean size", "signs": "agree"}, "energy_over_that_at_4.0_Å_eV": {"rev-vdW-DF2": -1.02, "RPBE": -1.0, "BEEF-vdW": -1.04, "r²SCAN+rVV10": -0.99, "range": "0.05 eV, 5% of their mean size", "signs": "agree"}, "in_rev-vdW-DF2": {"move_off_the_site_Å": 0.26, "height_over_the_clean_face's_outermost_atoms_Å": -0.5, "nearest_neighbours_Å": {"Mo": [2.74, 2.76, 2.77, 2.78, 2.84, 2.91, 3.05, 3.06, 3.21, 3.26]}, "bader_charge_e": -0.14, "largest_move_of_a_film_atom_Å": 0.09, "it_and_its_neighbours_Å": "Zn 0.00 0.00 -0.50; Mo 0.99 -2.36 -1.48; Mo -0.92 2.56 -0.02; Mo -2.76 0.12 -0.76; Mo 2.77 0.06 -0.75; Mo -0.83 -0.41 -3.19; Mo 0.99 2.04 -2.33; Mo -1.77 -2.29 -1.45; Mo 1.83 2.41 -0.04; Mo -1.72 2.00 -2.33; Mo 1.88 -0.38 -3.14"}}, {"site_under_the_outermost_atoms_Å": 2.3, "the_guest_lies": "in the site", "formation_energy_eV": {"rev-vdW-DF2": 0.67, "RPBE": 0.7, "BEEF-vdW": 0.66, "r²SCAN+rVV10": 0.67, "range": "0.04 eV, 6% of their mean size", "signs": "agree"}, "energy_over_that_at_4.0_Å_eV": {"rev-vdW-DF2": 0.12, "RPBE": 0.13, "BEEF-vdW": 0.11, "r²SCAN+rVV10": 0.13, "range": "0.02 eV, 16% of their mean size", "signs": "agree"}, "in_rev-vdW-DF2": {"move_off_the_site_Å": 0.05, "height_over_the_clean_face's_outermost_atoms_Å": -2.37, "nearest_neighbours_Å": {"Mo": [2.72, 2.74, 2.74, 2.74, 2.75, 2.75, 2.76, 2.78, 2.95, 2.96, 3.08, 3.08, 3.1, 3.11]}, "bader_charge_e": -0.06, "largest_move_of_a_film_atom_Å": 0.21, "it_and_its_neighbours_Å": "Zn 0.00 0.00 -2.37; Mo 1.02 0.50 0.10; Mo 0.91 1.97 -4.03; Mo 0.91 -2.45 -3.18; Mo -0.95 -0.50 -4.89; Mo 2.75 -0.01 -2.35; Mo -2.75 -0.01 -2.34; Mo -0.96 2.42 -1.46; Mo -1.03 -2.00 -0.74; Mo -1.81 0.43 -0.09; Mo 1.68 -1.87 -0.80; Mo 1.76 2.35 -1.45; Mo 1.78 -0.49 -4.84; Mo -1.82 1.93 -3.98; Mo -1.81 -2.41 -3.15"}}, {"site_under_the_outermost_atoms_Å": 4.0, "the_guest_lies": "in the site", "formation_energy_eV": {"rev-vdW-DF2": 0.54, "RPBE": 0.57, "BEEF-vdW": 0.55, "r²SCAN+rVV10": 0.54, "range": "0.03 eV, 5% of their mean size", "signs": "agree"}, "in_rev-vdW-DF2": {"move_off_the_site_Å": 0.03, "height_over_the_clean_face's_outermost_atoms_Å": -4.03, "nearest_neighbours_Å": {"Mo": [2.74, 2.75, 2.76, 2.76, 2.76, 2.77, 2.77, 2.78, 3.11, 3.11, 3.12, 3.12, 3.13, 3.15]}, "bader_charge_e": -0.13, "largest_move_of_a_film_atom_Å": 0.07, "it_and_its_neighbours_Å": "Zn 0.00 0.00 -4.03; Mo 0.90 1.96 -5.71; Mo 0.90 -2.45 -4.88; Mo 2.76 0.00 -4.00; Mo -0.92 2.45 -3.15; Mo -0.93 -1.97 -2.33; Mo -2.77 0.00 -4.01; Mo -0.95 -0.50 -6.59; Mo 0.90 0.51 -1.45; Mo 1.77 -0.48 -6.54; Mo -1.83 1.91 -5.68; Mo 1.80 2.39 -3.17; Mo -1.82 -2.40 -4.85; Mo 1.80 -1.93 -2.36; Mo -1.84 0.47 -1.52"}}], "run_times": ["rev-vdW-DF2 single points on a crystal at several volumes in VASP, 2 runs (1 to 2 atoms): 353 to 471 s each on 16 vCPUs (AMD EPYC).", "RPBE single points on a crystal at several volumes in VASP, 2 runs (1 to 2 atoms): 25 to 47 s each on 16 vCPUs (AMD EPYC).", "BEEF-vdW single points on a crystal at several volumes in VASP, 2 runs (1 to 2 atoms): 263 to 420 s each on 16 vCPUs (AMD EPYC, Intel Xeon).", "r²SCAN+rVV10 single points on a crystal at several volumes in VASP, 2 runs (1 to 2 atoms): 94 to 166 s each on 16 vCPUs (AMD EPYC).", "a search with the learned potential PET-MAD, 5 runs (39 atoms): 24 to 47 s each on 16 vCPUs (AMD EPYC).", "rev-vdW-DF2 relaxation of a slab in VASP, with the learned potential PET-MAD choosing the steps, 6 runs (39 atoms): 448 to 806 s each on 16 vCPUs (AMD EPYC, Intel Xeon).", "rev-vdW-DF2 single point on a slab in VASP, with Bader's charges by critic2, 5 runs (39 atoms): 517 to 742 s each on 16 vCPUs (AMD EPYC, Intel Xeon).", "RPBE, BEEF-vdW and r²SCAN+rVV10 single points on a slab in VASP, 5 runs (39 atoms): 1,839 to 3,512 s each on 16 vCPUs (AMD EPYC, Intel Xeon).", "rev-vdW-DF2 test for spin in VASP, 5 runs (39 atoms): 1,044 to 6,025 s each on 16 vCPUs (AMD EPYC, Intel Xeon)."]}